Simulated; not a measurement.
{"series": "GaSe-type GaInS₂ (S–In–Ga–S from the bottom) on one layer, parallel, on a common lattice", "what_changes": "the lower layer", "about": "These values are gathered from the members' own records, and the series may have further members that aren't given here. A pair of members is compared in the methods that have both. The methods disagree on it if two put it in opposite orders, each by more than any stated margin, and it's otherwise too close to tell if one is within that margin. Signs are counted likewise. A percentage is null where the mean size is within the margin. Agreement between methods doesn't show that they're right.", "quantities": [{"quantity": "the size of the change in the potential's step between the two hollow stackings, in mV", "methods_and_checks": ["Plane-wave PAW DFT in VASP, for free-standing layers with static nuclei, each in its method's own structure. Any values in HSE06 or the RPA are instead single points on the r²SCAN+rVV10 structures. Each layer's type of structure is assumed, and it may never have been made in that form. r²SCAN+rVV10's steps are 10% off measured ones in bilayers and 20% in thicker stacks, for BN and dichalcogenides. It puts MoS₂'s above those of WS₂, MoSe₂ and WSe₂, where the one study of all four puts it lowest. Barriers, binding energies and gaps weren't checked against measurements, and the one wall's width that was is 51% too large. "], "members": [{"member": "GaSe", "r²SCAN+rVV10": 10.3, "LDA": 32.9, "HSE06-D3(BJ)": 8.3}, {"member": "GaSe-type GaInS₂ (S–Ga–In–S from the bottom)", "r²SCAN+rVV10": 4.9, "LDA": 16.6, "HSE06-D3(BJ)": 7.0}, {"member": "HfSe₂", "r²SCAN+rVV10": 41.0, "LDA": 54.1, "HSE06-D3(BJ)": 33.6}, {"member": "PtSe₂", "r²SCAN+rVV10": 73.9, "LDA": 106.6, "HSE06-D3(BJ)": 69.8}, {"member": "SnSe₂", "r²SCAN+rVV10": 1.4, "LDA": 8.9, "HSE06-D3(BJ)": 3.8}, {"member": "SnS₂", "r²SCAN+rVV10": 1.2, "LDA": 3.2, "HSE06-D3(BJ)": 2.0}, {"member": "ZrS₂", "r²SCAN+rVV10": 17.2, "LDA": 23.5, "HSE06-D3(BJ)": 8.7}], "agreement": {"margin": 1.0, "all methods": {"on_each_member's_sign": {"agree": 7, "disagree": 0}, "on_each_pair's_order": {"agree": 19, "disagree": 1, "too_close_to_tell": 1}}, "LDA against r²SCAN+rVV10": {"on_each_member's_sign": {"agree": 7, "disagree": 0}, "on_each_pair's_order": {"agree": 19, "disagree": 1, "too_close_to_tell": 1}, "mean_difference": 13.7, "mean_absolute_difference_as_percent_of_the_mean_size": 64.0, "mean_absolute_difference_in_changes_between_members_as_percent_of_their_mean_size": 42.1}, "HSE06-D3(BJ) against r²SCAN+rVV10": {"on_each_member's_sign": {"agree": 7, "disagree": 0}, "on_each_pair's_order": {"agree": 19, "disagree": 0, "too_close_to_tell": 2}, "mean_difference": -2.39, "mean_absolute_difference_as_percent_of_the_mean_size": 18.2, "mean_absolute_difference_in_changes_between_members_as_percent_of_their_mean_size": 18.3}}}, {"quantity": "the barrier to sliding out of the lower hollow, in meV per cell"}, {"quantity": "the binding energy, in meV/Å²"}, {"quantity": "the spacing in the lower hollow, in Å", "methods_and_checks": ["Plane-wave PAW DFT in VASP, for free-standing layers with static nuclei, each in its method's own structure. Any values in HSE06 or the RPA are instead single points on the r²SCAN+rVV10 structures. Each layer's type of structure is assumed, and it may never have been made in that form. r²SCAN+rVV10's steps are 10% off measured ones in bilayers and 20% in thicker stacks, for BN and dichalcogenides. It puts MoS₂'s above those of WS₂, MoSe₂ and WSe₂, where the one study of all four puts it lowest. Barriers, binding energies and gaps weren't checked against measurements, and the one wall's width that was is 51% too large. "], "members": [{"member": "GaSe", "r²SCAN+rVV10": 3.187, "LDA": 2.969}, {"member": "GaSe-type GaInS₂ (S–Ga–In–S from the bottom)", "r²SCAN+rVV10": 3.083, "LDA": 2.877}, {"member": "HfSe₂", "r²SCAN+rVV10": 3.081, "LDA": 2.829}, {"member": "PtSe₂", "r²SCAN+rVV10": 3.126, "LDA": 2.708}, {"member": "SnSe₂", "r²SCAN+rVV10": 3.117, "LDA": 2.844}, {"member": "SnS₂", "r²SCAN+rVV10": 3.084, "LDA": 2.869}, {"member": "ZrS₂", "r²SCAN+rVV10": 3.029, "LDA": 2.784}], "agreement": {"margin": 0.005, "all methods": {"on_each_member's_sign": {"agree": 7, "disagree": 0}, "on_each_pair's_order": {"agree": 10, "disagree": 8, "too_close_to_tell": 3}}, "LDA against r²SCAN+rVV10": {"on_each_member's_sign": {"agree": 7, "disagree": 0}, "on_each_pair's_order": {"agree": 11, "disagree": 7, "too_close_to_tell": 3}, "mean_difference": -0.261, "mean_absolute_difference_as_percent_of_the_mean_size": 8.4, "mean_absolute_difference_in_changes_between_members_as_percent_of_their_mean_size": 131.4}}}, {"quantity": "the gap in the hollow that is lower in r²SCAN+rVV10, in eV", "methods_and_checks": ["Plane-wave PAW DFT in VASP, for free-standing layers with static nuclei, each in its method's own structure. Any values in HSE06 or the RPA are instead single points on the r²SCAN+rVV10 structures. Each layer's type of structure is assumed, and it may never have been made in that form. r²SCAN+rVV10's steps are 10% off measured ones in bilayers and 20% in thicker stacks, for BN and dichalcogenides. It puts MoS₂'s above those of WS₂, MoSe₂ and WSe₂, where the one study of all four puts it lowest. Barriers, binding energies and gaps weren't checked against measurements, and the one wall's width that was is 51% too large. "], "members": [{"member": "GaSe", "r²SCAN+rVV10": 1.552, "LDA": 1.19, "HSE06": 1.966}, {"member": "GaSe-type GaInS₂ (S–Ga–In–S from the bottom)", "r²SCAN+rVV10": 2.008, "LDA": 1.549, "HSE06": 2.481}, {"member": "HfSe₂", "r²SCAN+rVV10": 0.855, "LDA": 0.251, "HSE06": 1.2}, {"member": "PtSe₂", "r²SCAN+rVV10": 1.572, "LDA": 1.157, "HSE06": 1.956}, {"member": "SnSe₂", "r²SCAN+rVV10": 1.038, "LDA": 0.615, "HSE06": 1.403}, {"member": "SnS₂", "r²SCAN+rVV10": 1.528, "LDA": 1.118, "HSE06": 2.063}, {"member": "ZrS₂", "r²SCAN+rVV10": 1.414, "LDA": 0.957, "HSE06": 1.903}]}]}